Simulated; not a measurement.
{"formula": "SrFe(AsO4)2", "space_group": "C2/m", "property": "refractive index and optical absorption", "method": {"name": "r²SCAN+U by independent particles, moved to HSE06's gap, without excitons, local fields, phonons or spin–orbit coupling", "program": "dft", "known_error": "We have no test on magnets, and in our tests on 54 other crystals with direct gaps over 1.2 eV, it missed the refractive index measured below the gap by 3% on average."}, "notes": ["HSE06 can hold up moments and open a false gap in a compound that is really a metal, as many with one d electron or a mixed valence are.", "The onsets share the error of HSE06's gap. In our tests on 44 magnetic insulators of 3d metals, HSE06 missed the measured gap, mostly an edge of absorption, by 0.7 eV on average, and was usually too wide.", "The remaining notes are on the crystal's structure and ground state.", "In our tests on oxides, the gap in r²SCAN with a U missed measured ones by 0.5 eV on average, and was about as often too wide as too narrow.", "r²SCAN+U can choose the wrong magnetic order, or give one to a crystal that really has none."], "caution": "Some of these results are doubtful; see the notes after them.", "values": {"refractive_index_at_long_wavelengths": 2.14, "electronic_permittivity": 4.58, "refractive_index_at_589_nm": 2.56, "refractive_index_at_589_nm_by_polarisation": {"at 6° from b": 2.28, "at 29° from c": 2.61, "at 33° from a": 2.77}, "birefringence_at_long_wavelengths": 0.212, "birefringence_at_589_nm": 0.49, "abbe_number": null, "onset_of_direct_absorption_at_1_per_μm_eV": 1.69, "onset_above_band_gap_eV": 0.04, "onset_of_direct_absorption_at_10_per_μm_eV": 2.19, "direct_absorption_at_589_nm_per_μm": 6.2, "efficiency_of_an_ideal_solar_cell_0.5_μm_thick_by_direct_absorption_percent": 28.1}, "structure": {"cell": {"a": 7.859, "b": 5.463, "c": 7.475, "beta": 95.24}, "sites": [["Sr", "2a", 0, 0, 0], ["Fe", "2c", 0, 0, 0.5], ["As", "4i", 0.3756, 0, 0.7147], ["O", "4i", 0.2323, 0, 0.5273], ["O", "4i", 0.3059, 0, 0.917], ["O", "8j", 0.0031, 0.2452, 0.3021]], "relaxed_in": "r²SCAN+U (U = 2.5 eV on Fe)", "starting_structure": "a guess, made by putting other elements into a structure that a learned potential had relaxed, and scaling its cell"}, "ground_state": {"method": "r²SCAN+U", "program": "dft", "energy_above_hull_meV_per_atom": 92, "magnetic_order": "antiferromagnetic"}, "notes_on_the_results": {"notes": ["Every transition is moved up by 1.05 eV, which makes the least direct gap 1.68 eV, as in HSE06. The band gap in HSE06 is 1.65 eV, and without phonons nothing is absorbed between the two.", "The transition across r²SCAN+U's least direct gap is forbidden or nearly so: its Kane energy 2|p|²/m is under 0.01 eV. No transition at that point up to 3.0 eV higher has a mean Kane energy of 1 eV.", "The polarisations' onsets lie close together: their spread, from where one reaches 1 per μm to where all do, is 0.05 eV.", "Up to 9 eV, the mean ε₂, smoothed, has peaks of 3.2 at 2.9 eV, 3.6 at 3.9 eV, 1.6 at 6.8 eV and 2.0 at 8.4 eV.", "Light of 589 nm lies above the direct gap, so the index there is the real part of a complex one, which we haven't tested and which can change fast with the wavelength. The mean index rises by 0.0106 from 656 to 486 nm, for an Abbe number of 147.3, which doesn't count, since the crystal absorbs at or near those wavelengths.", "Sunlight (AM1.5G) offers 23.9 mA/cm² above the band gap of 1.65 eV, of which a film 500 nm thick on a mirror, with no reflection at its front, absorbs 22.5. With only the radiative loss of a perfect absorber with that gap, a film's efficiency would be 28.1%. That is as uncertain as the absorption near the edge.", "The shift exceeds the gap that it corrects, so the strength of the absorption near the edge is uncertain. Where that absorption is strong, the index is uncertain too, even at long wavelengths. In a magnet one shift for all transitions is crude, and those within an ion's own shell, which colour many such crystals, are missing."]}, "run_times": {"this_property": ["HSE06 single point with band energies (24 atoms, 45 k-points, bands at 10 k-points, spin-polarised): 2.2 min on 16 vCPUs (AMD EPYC).", "r²SCAN+U single point with independent-particle optics, 2 runs (24 atoms, 128 k-points, spin-polarised): 53 s (1 k-point for the optics, 51 empty bands) and 40 min (90 empty bands) on 16 vCPUs (AMD EPYC).", "Together these used 12 vCPU-hours."]}}